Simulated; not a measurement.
{"formula": "KSrBe2(BO3)2F", "space_group": "P6_3/m", "property": "phonon spectrum", "method": {"name": "harmonic phonons by finite displacements in r²SCAN", "program": "The DFT code for the forces and phonopy 4.13 for the interpolation, with our own scripts for the force constants and sums", "known_error": "In our tests of r²SCAN on insulators without moments, the highest optical frequency at Γ, without any longitudinal shift, was typically 1.3% from the measured one (91 crystals) and the entropy at 298 K 1.2% (62), with nine in ten within about 6 and 4%, but one soft polar mode was 30% too low."}, "notes": ["The force constants are from frozen waves at 4 distinct wavevectors, on a superlattice that is at least 9 Å across.", "The LO–TO splitting is from Born charges and ε∞ found by perturbation theory with r²SCAN.", "The optical frequencies at Γ are without the shift of the longitudinal modes.", "On a superlattice under 10 Å across the displacements may be off by 5% or more, since it has few of the long waves on which they rest.", "The sums over the modes are given whether or not the crystal survives to each temperature, and leave out anharmonicity and thermal expansion.", "An instability between the calculated wavevectors could be missed, as could a weak one to a uniform strain.", "The Debye temperature is that of a Debye spectrum with the same mean frequency, and can lie far from the usual one, which rests on the sound waves.", "The dispersion's lines are in the reciprocal axes of the conventional cell, and run from Γ up to the wave that doubles the primitive cell. A point with * is interpolated, which is least sure for the lowest branches, and can make a real mode imaginary. At ζ = 0 the longitudinal modes have their shift for that direction. On a superlattice under 10 Å across, a low mode with * can be off by half or more, as one was in our test of HfVGe.", "The remaining notes are on the crystal's structure and ground state.", "The gap in r²SCAN is typically 20 to 30% too narrow, by our tests."], "structure": {"cell": {"a": 4.773, "c": 15.068}, "sites": [["K", "2a", 0, 0, 0.25], ["Sr", "2b", 0, 0, 0], ["Be", "4f", "1/3", "2/3", 0.1385], ["B", "4f", "1/3", "2/3", 0.6121], ["O", "12i", 0.0214, 0.411, 0.6103], ["F", "2c", "1/3", "2/3", 0.25]], "relaxed_in": "r²SCAN", "starting_structure": "a measured one from the Crystallography Open Database"}, "values": {"has_imaginary_modes": false, "highest_frequency_cm-1": 1396, "optical_frequencies_at_gamma_cm-1": [43, 43, 45, 45, 60, 60, 121, 121, 130, 130, 130, 131, 147, 147, 152, 152, 165, 171, 171, 184, 184, 191, 202, 230, 252, 265, 265, 284, 284, 324, 324, 330, 335, 335, 336, 373, 373, 490, 492, 534, 622, 622, 623, 623, 624, 624, 625, 625, 632, 659, 668, 744, 779, 781, 783, 813, 813, 813, 813, 816, 816, 817, 817, 1015, 1015, 1019, 1019, 1259, 1259, 1260, 1260, 1269, 1269, 1270, 1270], "highest_longitudinal_frequency_at_gamma_cm-1": 1396, "frequencies_at_zone_boundary_cm-1": {"A": [29, 29, 29, 29, 56, 56, 56, 56, 69, 69, 122, 122, 122, 122, 150, 150, 150, 150, 170, 170, 179, 179, 179, 179, 210, 210, 247, 247, 273, 273, 273, 273, 330, 330, 330, 330, 335, 335, 373, 373, 491, 491, 623, 623, 623, 623, 624, 624, 624, 624, 635, 635, 665, 665, 780, 780, 783, 783, 813, 813, 813, 813, 817, 817, 817, 817, 1016, 1016, 1019, 1019, 1260, 1260, 1260, 1260, 1270, 1270, 1270, 1270], "M": [67, 76, 87, 96, 101, 110, 114, 114, 118, 128, 137, 143, 145, 145, 151, 153, 161, 175, 175, 187, 187, 197, 226, 229, 243, 248, 264, 270, 274, 278, 321, 330, 360, 369, 376, 377, 381, 388, 396, 399, 465, 466, 503, 508, 539, 540, 541, 541, 591, 594, 634, 635, 688, 689, 744, 746, 754, 758, 778, 790, 792, 805, 833, 834, 834, 835, 1056, 1058, 1061, 1063, 1278, 1280, 1282, 1285, 1341, 1355, 1363, 1379], "L": [71, 71, 88, 88, 103, 103, 122, 122, 123, 123, 137, 137, 146, 146, 151, 151, 168, 168, 178, 178, 198, 198, 222, 222, 250, 250, 267, 267, 275, 275, 326, 326, 364, 364, 377, 377, 385, 385, 398, 398, 465, 465, 505, 505, 540, 540, 541, 541, 593, 593, 634, 634, 688, 688, 745, 745, 756, 756, 782, 782, 801, 801, 834, 834, 835, 835, 1057, 1057, 1062, 1062, 1279, 1279, 1284, 1284, 1346, 1346, 1373, 1373]}, "dispersion_cm-1": {"(ζ, 0, 0)": {"ζ = 0": [0, 0, 0, 43, 43, 45, 56, 60, 60, 121, 121, 130, 130, 130, 131, 147, 151, 152, 152, 165, 171, 171, 184, 191, 202, 218, 230, 252, 265, 265, 284, 284, 324, 325, 330, 335, 335, 336, 373, 373, 490, 492, 534, 622, 622, 623, 624, 624, 625, 625, 632, 651, 659, 668, 743, 779, 781, 783, 813, 813, 813, 816, 816, 817, 817, 880, 1015, 1015, 1019, 1019, 1259, 1259, 1261, 1269, 1269, 1270, 1270, 1396], "ζ = 1/4*": [57, 57, 73, 84, 92, 94, 102, 108, 122, 131, 139, 140, 144, 152, 155, 157, 158, 169, 170, 178, 185, 186, 192, 209, 214, 220, 240, 248, 265, 278, 295, 300, 322, 331, 339, 345, 351, 354, 383, 389, 482, 484, 516, 546, 585, 585, 586, 587, 620, 623, 628, 645, 661, 678, 743, 753, 755, 769, 801, 808, 816, 819, 826, 829, 836, 845, 1030, 1032, 1039, 1049, 1269, 1272, 1275, 1278, 1308, 1331, 1331, 1389], "ζ = 1/2": [67, 76, 87, 96, 101, 110, 114, 114, 118, 128, 137, 143, 145, 145, 151, 153, 161, 175, 175, 187, 187, 197, 226, 229, 243, 248, 264, 270, 274, 278, 321, 330, 360, 369, 376, 377, 381, 388, 396, 399, 465, 466, 503, 508, 539, 540, 541, 541, 591, 594, 634, 635, 688, 689, 744, 746, 754, 758, 778, 790, 792, 805, 833, 834, 834, 835, 1056, 1058, 1061, 1063, 1278, 1280, 1282, 1285, 1341, 1355, 1363, 1379]}, "(ζ, ζ, 0)": {"ζ = 0": [0, 0, 0, 43, 43, 45, 56, 60, 60, 121, 121, 130, 130, 130, 131, 147, 151, 152, 152, 165, 171, 171, 184, 191, 202, 218, 230, 252, 265, 265, 284, 284, 324, 325, 330, 335, 335, 336, 373, 373, 490, 492, 534, 622, 622, 623, 624, 624, 625, 625, 632, 651, 659, 668, 743, 779, 781, 783, 813, 813, 813, 816, 816, 817, 817, 880, 1015, 1015, 1019, 1019, 1259, 1259, 1261, 1269, 1269, 1270, 1270, 1396], "ζ = 1/3*": [92, 92, 92, 97, 97, 109, 127, 127, 134, 134, 143, 143, 143, 144, 146, 146, 161, 176, 192, 192, 224, 224, 226, 243, 243, 261, 275, 293, 315, 315, 331, 331, 332, 332, 359, 359, 361, 365, 383, 387, 462, 462, 503, 503, 527, 529, 532, 534, 614, 614, 691, 691, 702, 702, 708, 708, 733, 733, 752, 752, 758, 758, 854, 857, 868, 871, 1058, 1058, 1060, 1060, 1288, 1298, 1311, 1323, 1336, 1336, 1350, 1350], "ζ = 1/2": [67, 76, 87, 96, 101, 110, 114, 114, 118, 128, 137, 143, 145, 145, 151, 153, 161, 175, 175, 187, 187, 197, 226, 229, 243, 248, 264, 270, 274, 278, 321, 330, 360, 369, 376, 377, 381, 388, 396, 399, 465, 466, 503, 508, 539, 540, 541, 541, 591, 594, 634, 635, 688, 689, 744, 746, 754, 758, 778, 790, 792, 805, 833, 834, 834, 835, 1056, 1058, 1061, 1063, 1278, 1280, 1282, 1285, 1341, 1355, 1363, 1379]}, "(0, 0, ζ)": {"ζ = 0": [0, 0, 0, 43, 43, 45, 45, 60, 60, 121, 121, 130, 130, 130, 131, 147, 147, 152, 152, 171, 171, 178, 184, 184, 202, 230, 235, 252, 265, 265, 284, 284, 324, 324, 333, 335, 335, 336, 373, 373, 490, 492, 622, 622, 623, 623, 624, 624, 625, 625, 632, 639, 659, 668, 779, 781, 782, 783, 813, 813, 813, 813, 816, 816, 817, 817, 1015, 1016, 1019, 1019, 1259, 1259, 1261, 1261, 1269, 1269, 1270, 1270], "ζ = 1/4*": [16, 16, 35, 39, 39, 49, 49, 60, 60, 102, 121, 121, 127, 127, 148, 148, 152, 152, 154, 174, 174, 177, 182, 182, 203, 221, 242, 251, 267, 267, 280, 280, 326, 326, 334, 334, 334, 335, 373, 373, 490, 492, 623, 623, 623, 623, 624, 624, 625, 625, 633, 638, 661, 667, 779, 780, 782, 783, 813, 813, 813, 813, 817, 817, 817, 817, 1016, 1016, 1019, 1019, 1259, 1259, 1260, 1260, 1269, 1269, 1270, 1270], "ζ = 1/2": [29, 29, 29, 29, 56, 56, 56, 56, 69, 69, 122, 122, 122, 122, 150, 150, 150, 150, 170, 170, 179, 179, 179, 179, 210, 210, 247, 247, 273, 273, 273, 273, 330, 330, 330, 330, 335, 335, 373, 373, 491, 491, 623, 623, 623, 623, 624, 624, 624, 624, 635, 635, 665, 665, 780, 780, 783, 783, 813, 813, 813, 813, 817, 817, 817, 817, 1016, 1016, 1019, 1019, 1260, 1260, 1260, 1260, 1270, 1270, 1270, 1270]}}, "density_of_states": {"bin_width_cm-1": 100, "percent_of_modes": [7, 21, 11, 12, 3, 7, 8, 9, 7, 0, 5, 0, 5, 5]}, "mean_frequency_cm-1": 522, "mean_frequency_by_element_cm-1": {"K": 142, "Sr": 132, "Be": 671, "B": 916, "O": 509, "F": 288}, "debye_temperature_of_the_mean_frequency_K": 1002, "widest_gap_cm-1": 196, "branch_groups": [{"branches": 40, "range_cm-1": [0, 406], "kinetic_energy_percent": {"O": 50, "K": 15, "Sr": 15, "F": 11}}, {"branches": 2, "range_cm-1": [462, 492], "kinetic_energy_percent": {"F": 67, "O": 26}}, {"branches": 24, "range_cm-1": [502, 880], "kinetic_energy_percent": {"Be": 42, "O": 41, "B": 17}}, {"branches": 4, "range_cm-1": [1015, 1063], "kinetic_energy_percent": {"O": 84, "Be": 16}}, {"branches": 8, "range_cm-1": [1259, 1396], "kinetic_energy_percent": {"B": 71, "O": 28}}], "zero_point_energy_meV_per_atom": 97.2, "vibrational_free_energy_meV_per_atom": {"50 K": 97, "100 K": 96, "200 K": 88, "298 K": 74, "600 K": 0, "1000 K": -147}, "vibrational_entropy_J_per_K_mol_atoms": {"50 K": 1.2, "100 K": 4.4, "200 K": 10.9, "298 K": 16.5, "600 K": 29.4, "1000 K": 40.9}, "isochoric_heat_capacity_J_per_K_mol_atoms": {"50 K": 2.7, "100 K": 6.8, "200 K": 12.1, "298 K": 15.7, "600 K": 21.1, "1000 K": 23.3}, "isochoric_specific_heat_at_298_K_J_per_g_K": 0.725, "mean_on_site_force_constant_N_per_m": {"K": 51, "Sr": 119, "Be": 263, "B": 643, "O": 359, "F": 119}, "rms_displacement_along_one_axis_at_298_K_Å": {"K": 0.11, "Sr": 0.094, "Be": 0.083, "B": 0.078, "O": 0.099, "F": 0.121}, "rms_displacement_along_one_axis_at_0_K_Å": {"K": 0.057, "Sr": 0.043, "Be": 0.06, "B": 0.052, "O": 0.06, "F": 0.067}, "rms_displacement_by_axis_at_298_K_Å": {"K": {"c": 0.105, "perpendicular to c": 0.112}, "Sr": {"c": 0.084, "perpendicular to c": 0.098}, "Be": {"c": 0.096, "perpendicular to c": 0.076}, "B": {"c": 0.092, "perpendicular to c": 0.07}, "O": {"c": 0.133, "perpendicular to c": 0.078}, "F": {"c": 0.085, "perpendicular to c": 0.136}}}, "ground_state": {"method": "r²SCAN", "program": "dft", "energy_above_hull_meV_per_atom": 4, "magnetic_order": "none"}, "notes_on_the_results": {"notes": ["The zone's boundary is listed only where a wave doubles the cell. The softest mode there has 38% of its kinetic energy on O, 35% on Sr and 11% on K, and moves the atoms mostly perpendicular to c."]}, "run_times": {"this_property": ["r²SCAN single point (26 atoms, 72 k-points): 16 s on 4 vCPUs (AMD EPYC).", "r²SCAN single point, 65 runs: from 9 s (26 atoms, 72 k-points) to 34 s (52 atoms, 36 k-points) on 16 vCPUs (AMD EPYC), summing to 23 min.", "r²SCAN DFPT permittivity and Born charges with their ground state (26 atoms, 50 k-points, further k-points of its own for the field's response): 16 s on 16 vCPUs (AMD EPYC).", "phonopy, phonon spectrum and thermal properties from given force constants (26 atoms): 13 s on 4 vCPUs (Intel Xeon).", "phonopy, phonon density of states from given force constants (26 atoms): 5 s on 4 vCPUs (Intel Xeon).", "phonopy, phonon dispersion from given force constants (26 atoms): 2 s on 4 vCPUs (Intel Xeon).", "Together these used 6.3 vCPU-hours."]}}